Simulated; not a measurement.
{"formula": "MnS2O6F2", "space_group": "P-3", "property": "phonon spectrum", "method": {"name": "harmonic phonons by finite displacements in r²SCAN+U+rVV10", "program": "The DFT code for the forces and phonopy 4.13 for the interpolation, with our own scripts for the force constants and sums", "known_error": "In our tests of r²SCAN on magnetic insulators, mostly with a U, the highest optical frequency at Γ, without any longitudinal shift, was typically 1% from the measured one and at worst 35% (17 crystals), and the entropy, which lacks the spins' part, up to 22% too low (4)."}, "notes": ["The force constants are from frozen waves at 8 distinct wavevectors, on a superlattice that is at least 10 Å across.", "Its magnetic state has less symmetry than its space group, as has any distortion that comes with it, which can split modes, and where it makes two kinds of one named point, the softer is listed.", "The LO–TO splitting is from Born charges and ε∞ found by perturbation theory with PBEsol+U, on the crystal as relaxed in PBEsol+U, with a U of 3.9 eV on Mn, so the longitudinal modes and the highest frequency are less sure than the rest.", "The optical frequencies at Γ are without the shift of the longitudinal modes.", "The sums over the modes are given whether or not the crystal survives to each temperature, and leave out anharmonicity, thermal expansion and the spins' part.", "An instability between the calculated wavevectors could be missed, as could a weak one to a uniform strain.", "The Debye temperature is that of a Debye spectrum with the same mean frequency, and can lie far from the usual one, which rests on the sound waves.", "Wavevectors q are in the reciprocal axes of the conventional cell.", "The remaining notes are on the crystal's structure and ground state.", "In our tests on oxides of divalent Mn or Ni, the gap in r²SCAN with a U was mostly too narrow, by up to 1.8 eV.", "r²SCAN+U+rVV10 can choose the wrong magnetic order, or give one to a crystal that really has none."], "caution": "Some of these results are doubtful; see the notes after them.", "values": {"has_imaginary_modes": false, "highest_frequency_cm-1": 1347, "optical_frequencies_at_gamma_cm-1": [91, 91, 99, 99, 130, 132, 144, 144, 207, 207, 241, 273, 411, 411, 417, 417, 544, 553, 590, 590, 595, 595, 799, 836, 1087, 1111, 1244, 1244, 1247, 1247], "highest_longitudinal_frequency_at_gamma_cm-1": 1347, "frequencies_at_zone_boundary_cm-1": {"A": [38, 38, 53, 89, 89, 105, 105, 127, 130, 130, 138, 212, 212, 233, 300, 412, 412, 416, 416, 555, 557, 590, 590, 595, 595, 837, 857, 1111, 1123, 1244, 1244, 1247, 1247], "L": [48, 59, 90, 95, 102, 106, 112, 125, 134, 142, 163, 205, 209, 210, 280, 410, 416, 420, 420, 547, 549, 592, 595, 598, 600, 814, 816, 1090, 1093, 1246, 1263, 1274, 1325], "M": [50, 70, 86, 95, 102, 105, 111, 128, 132, 139, 167, 197, 209, 214, 287, 407, 412, 421, 423, 547, 549, 591, 598, 599, 601, 805, 819, 1088, 1096, 1244, 1264, 1272, 1336]}, "dispersion_cm-1": {"(ζ, 0, 0)": {"ζ = 0": [0, 0, 0, 91, 91, 99, 104, 130, 132, 144, 144, 207, 241, 257, 273, 411, 416, 417, 417, 544, 553, 590, 590, 595, 606, 799, 836, 1087, 1111, 1244, 1244, 1247, 1347], "ζ = 1/4*": [22, 39, 65, 94, 101, 107, 109, 118, 133, 145, 154, 207, 211, 250, 278, 408, 413, 420, 421, 544, 552, 588, 594, 598, 606, 801, 829, 1086, 1104, 1242, 1257, 1260, 1342], "ζ = 1/2": [50, 70, 86, 95, 102, 105, 111, 128, 132, 139, 167, 197, 209, 214, 287, 407, 412, 421, 423, 547, 549, 591, 598, 599, 601, 805, 819, 1088, 1096, 1244, 1264, 1272, 1336]}, "(ζ, ζ, 0)": {"ζ = 0": [0, 0, 0, 91, 91, 99, 104, 130, 132, 144, 144, 207, 241, 257, 273, 411, 416, 417, 417, 544, 553, 590, 590, 595, 606, 799, 836, 1087, 1111, 1244, 1244, 1247, 1347], "ζ = 1/3*": [52, 87, 87, 93, 93, 110, 118, 118, 126, 158, 158, 177, 207, 257, 257, 409, 415, 415, 425, 548, 548, 592, 599, 600, 600, 811, 811, 1092, 1092, 1257, 1268, 1268, 1328], "ζ = 1/2": [50, 70, 86, 95, 102, 105, 111, 128, 132, 139, 167, 197, 209, 214, 287, 407, 412, 421, 423, 547, 549, 591, 598, 599, 601, 805, 819, 1088, 1096, 1244, 1264, 1272, 1336]}, "(0, 0, ζ)": {"ζ = 0": [0, 0, 0, 91, 91, 99, 99, 130, 138, 144, 144, 207, 207, 241, 295, 411, 411, 417, 417, 553, 556, 590, 590, 595, 595, 836, 856, 1111, 1122, 1244, 1244, 1247, 1247], "ζ = 1/4*": [26, 26, 37, 90, 90, 102, 102, 128, 137, 137, 138, 210, 210, 237, 297, 411, 411, 416, 416, 554, 556, 590, 590, 595, 595, 836, 856, 1111, 1122, 1244, 1244, 1247, 1247], "ζ = 1/2": [38, 38, 53, 89, 89, 105, 105, 127, 130, 130, 138, 212, 212, 233, 300, 412, 412, 416, 416, 555, 557, 590, 590, 595, 595, 837, 857, 1111, 1123, 1244, 1244, 1247, 1247]}}, "density_of_states": {"bin_width_cm-1": 100, "percent_of_modes": [14, 22, 10, 0, 12, 16, 3, 0, 6, 0, 5, 1, 9, 3]}, "mean_frequency_cm-1": 489, "mean_frequency_by_element_cm-1": {"Mn": 187, "S": 690, "O": 516, "F": 356}, "debye_temperature_of_the_mean_frequency_K": 938, "widest_gap_cm-1": 229, "branch_groups": [{"branches": 15, "range_cm-1": [0, 300], "kinetic_energy_percent": {"O": 47, "F": 21, "Mn": 19, "S": 13}}, {"branches": 4, "range_cm-1": [407, 425], "kinetic_energy_percent": {"O": 74, "F": 24}}, {"branches": 2, "range_cm-1": [543, 557], "kinetic_energy_percent": {"O": 58, "F": 27, "S": 15}}, {"branches": 4, "range_cm-1": [587, 607], "kinetic_energy_percent": {"O": 68, "S": 22}}, {"branches": 2, "range_cm-1": [799, 857], "kinetic_energy_percent": {"F": 50, "S": 39, "O": 10}}, {"branches": 2, "range_cm-1": [1086, 1123], "kinetic_energy_percent": {"O": 87, "S": 13}}, {"branches": 4, "range_cm-1": [1242, 1347], "kinetic_energy_percent": {"O": 55, "S": 45}}], "zero_point_energy_meV_per_atom": 90.9, "vibrational_free_energy_meV_per_atom": {"50 K": 90, "100 K": 88, "200 K": 77, "298 K": 59, "600 K": -27, "1000 K": -193}, "vibrational_entropy_J_per_K_mol_atoms": {"50 K": 2.5, "100 K": 7.0, "200 K": 14.5, "298 K": 20.4, "600 K": 33.7, "1000 K": 45.2}, "isochoric_heat_capacity_J_per_K_mol_atoms": {"50 K": 4.5, "100 K": 8.5, "200 K": 13.3, "298 K": 16.4, "600 K": 21.3, "1000 K": 23.4}, "isochoric_specific_heat_at_298_K_J_per_g_K": 0.714, "mean_on_site_force_constant_N_per_m": {"Mn": 146, "S": 1315, "O": 408, "F": 224}, "rms_displacement_along_one_axis_at_298_K_Å": null, "rms_displacement_along_one_axis_at_0_K_Å": null, "rms_displacement_by_axis_at_298_K_Å": null}, "structure": {"cell": {"a": 5.104, "c": 6.683}, "sites": [["Mn", "1a", 0, 0, 0], ["S", "2d", "1/3", "2/3", 0.2391], ["O", "6g", 0.0769, 0.3755, 0.188], ["F", "2d", "1/3", "2/3", 0.4723]], "relaxed_in": "r²SCAN+U+rVV10 (U = 1.7 eV on Mn)", "starting_structure": "a guess, made by putting other elements into another crystal's structure, and relaxing or resizing it with learned potentials"}, "ground_state": {"method": "r²SCAN+U+rVV10", "program": "dft", "energy_above_hull_meV_per_atom": 0, "magnetic_order": "antiferromagnetic"}, "notes_on_the_results": {"notes": ["No mode is imaginary at the wavevectors that were calculated. Between them the interpolation dips to 11i cm⁻¹ in a few modes, which is probably its own error. Calculated directly at q = (1/8, 0, 0), where it gave 9i, the lowest mode is 19 cm⁻¹.", "The zone's boundary is listed only where a wave doubles the cell. The softest mode there has 45% of its kinetic energy on O, 26% on S and 21% on Mn, and moves the atoms mostly perpendicular to c. O moves furthest.", "The displacements are unsettled and may be far off, and the sums at 50 to 200 K are less sure than the rest, since they rest on the longest waves, which the interpolation makes too soft.", "The forces are those of its calculated antiferromagnetic order at 0 K.", "The dispersion's lines are in the reciprocal axes of the conventional cell, and run from Γ up to the wave that doubles the primitive cell. A point with * is interpolated, which is least sure for the lowest branches, and can make a real mode imaginary. At ζ = 0 the longitudinal modes have their shift for that direction. The moments make some equivalent directions unlike. Each line is only one of those, and its indices don't say which. Here the interpolation may well make the lowest modes too soft."]}, "run_times": {"this_property": ["r²SCAN+U+rVV10 single point, 181 runs (spin-polarised): from 10 s (22 atoms, 48 k-points) to 1.9 min (176 atoms, 9 k-points) on 16 vCPUs (AMD EPYC), summing to 83 min.", "PBEsol+U single point (22 atoms, 45 k-points, spin-polarised): 9 s on 16 vCPUs (AMD EPYC).", "PBEsol+U relaxation, 3 runs (22 atoms, spin-polarised): from 10 s (36 k-points, 2 steps) to 28 s (45 k-points, 14 steps) on 16 vCPUs (AMD EPYC), summing to 58 s.", "PBEsol+U single point with band energies, 2 runs (22 atoms, 96 k-points, spin-polarised): 19 s (bands at 33 k-points) and 35 s (bands at 116 k-points) on 16 vCPUs (AMD EPYC).", "PBEsol+U DFPT permittivity and Born charges with their ground state (22 atoms, 36 k-points, further k-points of its own for the field's response, spin-polarised): 35 s on 16 vCPUs (AMD EPYC).", "phonopy, phonon spectrum and thermal properties from given force constants (11 atoms): 6 s on 4 vCPUs (AMD EPYC).", "phonopy, phonon density of states from given force constants (11 atoms): 3 s on 4 vCPUs (AMD EPYC).", "phonopy, phonon dispersion from given force constants (11 atoms): 2 s on 4 vCPUs (AMD EPYC).", "Together these used 23 vCPU-hours."]}}